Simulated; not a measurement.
{"formula": "Ag2AlGeTe4", "space_group": "Pmn2_1", "property": "plasma frequency and Fermi velocity", "method": {"name": "r²SCAN+rVV10", "program": "The DFT code and BoltzTraP2 26.3.1", "known_error": "In our tests on 28 metals, its plasma frequencies missed the measured ones by 13% in the median and were mostly too high, most of all in the magnets Fe and FeSn, at 1.7 and 2.6 times the measured."}, "notes": ["BoltzTraP2 interpolated the bands from 200 irreducible k-points. The sums over the Fermi surface are at 300 K, without spin–orbit coupling. The plasma frequency is Drude's, unscreened. All electrons are taken to have one mean free path λ, which isn't calculated. Correlations that make electrons heavier are left out."], "caution": "Some of these results are doubtful; see the notes after them.", "values": {"plasma_frequency_eV": 2.27, "rms_fermi_velocity_1e5_m_per_s": 5.49, "resistivity_times_mean_free_path_1e-16_ohm_m2": 52.5, "lowest_plasma_frequency_eV": 0.29, "highest_plasma_frequency_eV": 3.84, "resistivity_times_mean_free_path_along_best_axis_1e-16_ohm_m2": 18.3, "resistivity_times_mean_free_path_along_worst_axis_1e-16_ohm_m2": null}, "structure": {"cell": {"a": 8.956, "b": 7.656, "c": 7.248}, "sites": [["Ag", "4b", 0.2498, 0.185, 0], ["Al", "2a", 0, 0.6585, 0.0132], ["Ge", "2a", 0, 0.3278, 0.523], ["Te", "2a", 0, 0.3431, 0.1469], ["Te", "2a", 0, 0.6584, 0.6498], ["Te", "4b", 0.2337, 0.8368, 0.123]], "relaxed_in": "r²SCAN+rVV10", "starting_structure": "a calculated one from the Alexandria database"}, "ground_state": {"method": "r²SCAN+rVV10", "program": "dft", "energy_above_hull_meV_per_atom": 71, "magnetic_order": "none"}, "notes_on_the_results": {"notes": ["The plasma frequency is 3.84 eV along a, 0.77 along c and 0.29 along b, with a root mean square of 2.27. On their own k-mesh, these sums have 0.20 states per eV and atom at the Fermi level.", "The resistivity times λ is 18.3 × 10⁻¹⁶ Ω m² along a, 452 along c and 3200 along b, with a harmonic mean of 52.5. A product of over 999 isn't given as a value, since it is only rough, and the k-mesh's noise can make it far too low.", "Its free electrons move almost only along one direction. Such a metal often opens a gap by a Peierls distortion, which needs a larger cell or less symmetry than the relaxation allows."]}, "run_times": {"this_property": ["r²SCAN+rVV10 single point with band energies, 5 runs (16 atoms, 96 k-points): from 24 s (bands at 36 k-points) to 94 s (bands at 320 k-points) on 16 vCPUs (AMD EPYC), summing to 5.1 min.", "BoltzTraP2, band interpolation and Boltzmann transport, 3 runs (16 atoms): from 2 s (2 bands, 36 irreducible k-points) to 2 s (3 bands, 200 irreducible k-points) on 4 vCPUs (Intel Xeon), summing to 6 s.", "Together these used 81 vCPU-minutes."]}}